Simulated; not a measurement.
{"formula": "SrAc2PtO6", "space_group": "P2_1/c", "property": "Bader charges", "method": {"name": "r²SCAN, with Bader's analysis of the density", "program": "our DFT code", "known_error": "In our tests on over 100 crystals, our DFT code's and VASP's mean charges of an element differed by 0.01 e in the median, and by about 0.3 e at most, in perchlorates, where our DFT code's match a calculation with all the electrons."}, "notes": ["A Bader charge is not an oxidation state: in a salt it's usually smaller, and in an alloy it also counts how the atoms share the space.", "Our own script averages the atoms' charges, and gives any maximum of the density on a bond between two like atoms of a non-metal or metalloid to those atoms.", "The values leave out spin–orbit coupling.", "The remaining notes are on the crystal's structure and ground state.", "In our tests on compounds of Rh, Ir, Pd, Pt or Au with oxygen or a halogen, the gap in r²SCAN was typically 30 to 50% narrower than HSE06's, which may itself be too wide.", "With spin–orbit coupling a gap in r²SCAN is usually too narrow, so it needn't be nearer the real one than the gap without."], "values": {"mean_charges_e": {"Sr": 1.55, "Pt": 1.56, "Ac": 2.26, "O": -1.27}, "mean_basin_volumes_Å3": {"Sr": 15.0, "Pt": 12.5, "Ac": 21.8, "O": 13.7}}, "structure": {"cell": {"a": 5.886, "b": 6.16, "c": 10.241, "beta": 124.36}, "sites": [["Sr", "2a", 0, 0, 0], ["Pt", "2d", 0.5, 0, 0.5], ["Ac", "4e", 0.2649, 0.0554, 0.7485], ["O", "4e", 0.1676, 0.0437, 0.2741], ["O", "4e", 0.2695, 0.6818, 0.0499], ["O", "4e", 0.3881, 0.2249, 0.0625]], "relaxed_in": "r²SCAN", "starting_structure": "a calculated one from the Alexandria database"}, "ground_state": {"method": "r²SCAN", "program": "our DFT code", "energy_above_hull_meV_per_atom": 4, "magnetic_order": "none"}, "run_times": {"this_property": ["Our DFT code, r²SCAN single point with Bader charges (20 atoms, 126 k-points): 31 s on 16 vCPUs (Intel Xeon)."]}}